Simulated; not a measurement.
{"formula": "Sr2LaFe3O9", "space_group": "P-3m1", "property": "magnetocrystalline anisotropy and orbital moments", "method": {"name": "r²SCAN with spin–orbit coupling, in the projected form, by second variation", "program": "dft", "known_error": "On insulators with first-row d³ or high-spin d⁵ ions in our tests, it missed the measured anisotropy by up to 0.35 meV per magnetic atom. On eight of those in the DFT code, second variation missed by up to 0.13 meV, which was half of that crystal's measured value, and gave the wrong sign for one with a tiny anisotropy. r²SCAN has no unique form for spins that can tilt. On 60 random magnets with small cells, in the DFT code but with older PAW data and coarser k-meshes, the spin–orbit part in its multicollinear form, which we trust less, differed from the projected form's by a median of 21%, and had the other sign for 6. In the projected form, second variation came within 10% of self-consistent runs for 56 of the 58 of those that had both."}, "notes": ["These values belong to the calculated collinear order, which may well not be the real one, and another order would have others.", "The anisotropy is for 0 K, and includes the dipolar energy. We haven't tested the orbital moments against measurements.", "The remaining notes are on the crystal's structure and ground state.", "In our tests on oxides, the gap in r²SCAN with a U missed measured ones by 0.5 eV on average, and was about as often too wide as too narrow.", "r²SCAN+U can choose the wrong magnetic order, or give one to a crystal that really has none."], "caution": "Some of these results are doubtful; see the notes after them.", "structure": {"cell": {"a": 5.478, "c": 6.712}, "sites": [["Sr", "2d", "1/3", "2/3", 0.3353], ["La", "1a", 0, 0, 0], ["Fe", "1b", 0, 0, 0.5], ["Fe", "2d", "1/3", "2/3", 0.8296], ["O", "3e", 0.5, 0, 0], ["O", "6i", 0.1655, 0.8345, 0.675]], "relaxed_in": "r²SCAN+U (U = 2.5 eV on Fe)", "starting_structure": "a calculated one from the Materials Project"}, "values": {"anisotropy_constant_MJ_per_m3": -0.11, "anisotropy_energy_meV_per_magnetic_atom": -0.041, "easy_plane_at_right_angles_to": "c", "direction_is_clear_of_the_known_error": false, "orbital_moments_μB": {"spins along c": {"Fe1": 0.016, "Fe2": 0.013, "O2": 0.002}, "spins along a": {"Fe1": 0.016, "Fe2": 0.013, "O2": 0.002}}}, "ground_state": {"method": "r²SCAN+U", "program": "dft", "energy_above_hull_meV_per_atom": 2, "magnetic_order": "antiferromagnetic", "kind_of_order_is_decided_in_this_method": false}, "notes_on_the_results": {"notes": ["In the calculated order, spins are opposed in half of the Fe1–Fe2 pairs at 3.86 Å and in none of the Fe2–Fe2 pairs at 3.90 Å. An element's sites are numbered as they come in the structure. The real crystal's pattern can be another.", "Spin–orbit coupling is added to the collinear state by second variation. In r²SCAN the spin moments within atomic spheres are Fe1 ±3.54; Fe2 ±3.51 and ±2.99; O1 ±0.10; O2 ±0.12 and 0.00 μB. This calculation leaves out the U, so its moments and gap differ from the ground state's. Without spin–orbit coupling, and on a rough k-mesh, the gap is about 0.6 eV.", "The spins come out lying in the plane at right angles to c. Along c they cost 0.041 meV per magnetic atom more, so K = −0.113 MJ/m³. K is less than semilocal functionals usually miss by in an insulator, so which direction is easier isn't settled.", "In meV per magnetic atom, the energy along a less that along c is made of +0.012 from spin–orbit coupling in second variation and −0.053 from the dipolar fields between the atoms (without a sample's shape). Half the change in each element's spin–orbit energy is Sr +0.001, La −0.004, Fe +0.014, O +0.002. That splits what two elements cause together equally between them, and would add up to the first part if second order were exact.", "Orbital moments are means over a site's atoms, projected on orthogonalised (Löwdin) atomic orbitals, in second variation, and positive where parallel to the atom's spin.", "The dipolar part is summed over the spin density of the run without spin–orbit coupling. It leaves out each atom's field on itself, taking an atom to be all the points that lie nearest to it.", "In its projected form, r²SCAN sees the spin density only along the direction that is being tested, so a tilt of the spins away from that direction has no exchange field.", "The finest k-mesh has 400 points, with a smearing of 0.05 eV. The directions are compared by their free energies at that smearing. The PAW data and the cutoff, of 594 eV, are the defaults of the DFT code.", "The remaining notes are on the crystal's structure and ground state.", "The magnetic order is undecided, since a last start reached a state below the one that is given, and no other orders were tried there.", "Relaxed from bonds that are long and short in turn from ion to ion, which the starting structure's symmetry forbids, the crystal reaches a state with opposed spins that lies 15.6 meV per Fe below the state that is given, with a gap of about 0.3 eV. That shifts atoms by up to 0.21 Å, and the gain includes any tilts or other moves that come with it. So it would distort, and the values are the undistorted crystal's.", "In its magnetic order, a distortion shifts atoms by up to 0.04 Å, which is averaged out in the structure that is given."]}, "run_times": {"this_property": ["r²SCAN single point (30 atoms, 50 k-points, spin-polarised): 19 s on 8 vCPUs (Intel Xeon).", "NumPy and SciPy, dipolar sum over the spin density: 14 s on 8 vCPUs (Intel Xeon).", "r²SCAN single point with force-theorem magnetic anisotropy, continued from the converged state, 2 runs (30 atoms, 50 k-points, spin-polarised): 91 s and 4.6 min (400-point k-mesh for the non-self-consistent bands) on 8 vCPUs (Intel Xeon).", "Together these used 53 vCPU-minutes."]}}